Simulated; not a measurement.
{"formula": "LaCo8Si5", "space_group": "I4/mcm", "property": "electric field gradients and quadrupole couplings", "method": {"name": "r²SCAN", "program": "dft", "known_error": "In our tests on 74 crystals, none a known magnet or with a U, 83 quadrupole couplings lay typically 10% from the measured ones, but small ones can be far off, and in four salts with nearly degenerate d orbitals Fe's Mössbauer splittings were mostly 1.6 to 3 times too large."}, "notes": ["The gradients are for atoms at rest. Vzz is the tensor's principal value of largest size. A coupling is the size of eQVzz/h, for the isotope's tabulated quadrupole moment Q (Stone, IAEA, INDC(NDS)-0833, 2021). A site's number counts its element's sites in the structure's order.", "The gradients are those of the magnetic state, whose order, uneven filling of the orbitals or slight distortion can give a site a gradient or an asymmetry that the structure's symmetry forbids. Where it makes a site's atoms differ, the largest is given. An NQR line leaves out the hyperfine field of that order, which would split it.", "The remaining notes are on the crystal's structure and ground state.", "r²SCAN puts the magnetic metals Cr, Fe and Co too low in energy beside many of their compounds, so one that has been made can seem unstable, most of all where that element is among its competing phases.", "r²SCAN can give a metal moments that are too large, or that the real one lacks, and can choose the wrong order."], "caution": "Some of these results are doubtful; see the notes after them.", "structure": {"cell": {"a": 7.768, "c": 11.58}, "sites": [["La", "4a", 0, 0, 0.25], ["Co", "16k", 0.0602, 0.2015, 0], ["Co", "16l", 0.1176, 0.6176, 0.323], ["Si", "4d", 0, 0.5, 0], ["Si", "16l", 0.1779, 0.6779, 0.1293]], "relaxed_in": "r²SCAN", "starting_structure": "a calculated one from the Materials Project"}, "values": {"sites": {"La": {"Vzz_1e21_V_per_m2": 1.34, "asymmetry": 0.0, "isotope": "139La", "quadrupole_coupling_size_MHz": 6.67, "highest_NQR_line_MHz": 1.43}, "Co1": {"Vzz_1e21_V_per_m2": 2.76, "asymmetry": 0.71, "Vzz_axis": "at right angles to c", "isotope": "59Co", "quadrupole_coupling_size_MHz": 28.1, "highest_NQR_line_MHz": 5.69}, "Co2": {"Vzz_1e21_V_per_m2": 3.67, "asymmetry": 0.27, "Vzz_axis": "at 46° to its shortest bond (to Si)", "isotope": "59Co", "quadrupole_coupling_size_MHz": 37.3, "highest_NQR_line_MHz": 7.94}, "Si1": {"Vzz_1e21_V_per_m2": -2.84, "asymmetry": 0.57}, "Si2": {"Vzz_1e21_V_per_m2": -2.2, "asymmetry": 0.82}}}, "ground_state": {"method": "r²SCAN", "program": "dft", "energy_above_hull_meV_per_atom": 33, "magnetic_order": "ferromagnetic"}, "notes_on_the_results": {"notes": ["By Löwdin's projections, Co1's d orbitals hold 7.80 electrons, and dxy + dx²−y² − (dxz + dyz)/2 − dz² is +0.07, with z along the axis of Vzz; Co2's d orbitals hold 7.97 electrons, and dxy + dx²−y² − (dxz + dyz)/2 − dz² is +0.02, with z along the axis of Vzz. These counts move charge from anions to cations, so they compare only between sites with like neighbours, and to about 0.03 electron. A positive imbalance makes Vzz more positive, but uneven p orbitals, which aren't counted, often outweigh it.", "At La, Si1 and Si2, a coarser mesh of k-points may change the gradient by up to a quarter, or by 0.04 × 10²¹ V/m² where it is small.", "Where the asymmetry is near 1, Vzz's sign and axis say little."]}, "run_times": {"this_property": ["r²SCAN single point with electric field gradients, 2 runs (28 atoms, spin-polarised): 49 s (144 k-points) and 1.9 min (7×7×7 k-mesh) on 16 vCPUs (Intel Xeon).", "r²SCAN single point (28 atoms, 400 k-points, spin-polarised): 2.4 min on 16 vCPUs (Intel Xeon).", "Together these used 81 vCPU-minutes."]}}